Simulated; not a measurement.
{"series": "the Ga vacancy in a stack of SiO₂ on the polar faces of Al₀.₂₅Ga₀.₇₅N, by its depth at interface 1, the metal face, (0001), of Al₀.₂₅Ga₀.₇₅N under SiO₂", "what_changes": "its depth, and with it the local bonds and strain, and the potential of any built-in field, which in a glass is an accident of this small cell", "about": "These values are gathered from the members' own records, and the series may have further members that aren't given here. A pair of members is compared in the methods that have both. The methods disagree on it if two put it in opposite orders, each by more than any stated margin, and it's otherwise too close to tell if one is within that margin. Signs are counted likewise. A percentage is null where the mean size is within the margin. Agreement between methods doesn't show that they're right.", "quantities": [{"quantity": "the level +4/+3, in eV over the valence edge of Al₀.₂₅Ga₀.₇₅N", "methods_and_checks": ["Plane-wave PAW DFT, with waves that fade out about a cutoff of 510 eV and end at 561, the one k-point (¼, ¼, ¼) and 0.01 eV of Gaussian smearing. The meta-GGA r²SCAN and the screened hybrid HSE06 each relaxed all the atoms, at a fixed lattice. Each cell is a periodic stack of 200 to 350 atoms or so, and a charge's images are corrected for in a model of layered dielectrics. Each charge has the lowest form that a search found near that site with the charge kept at the defect. Where a level lies outside the stack's gap, one of its charges is only metastable, and may lie several eV over a form that gives its carrier to the bands. A layer's band edges are calculated apart, in the same functional on a k-mesh, and lined up by the potential at its inner atoms. They are the bulk material's, and lack a thin layer's confinement, though a monolayer's are those of the lone sheet. A crystal's have r²SCAN's shift from spin–orbit coupling, which nothing else has, and a glass's lie in the tails of its bands. Against 10 measured levels of dangling bonds at Si and SiC under SiO₂, HSE06 was 0.58 eV off on average (28% of the gap). That failed our check, as it did no better between like cases than predicting no change. On Si its +1/0 levels were on average 0.31 eV too low (28%), and its 0/−1 levels 0.13 eV too high (12%). On SiC those of a C adatom over a second-layer C, which may not be the measured centre, were 2.01 eV too high (62%). On the hollow site, which was tried afterwards, its +1/0 level was 0.43 eV too low (13%), and its 0/−1 level 0.92 eV too high (28%). Against 46 measured levels of main-group defects in bulk crystals, placed in the middle of such stacks' channels, HSE06 gave a value for 43, and was 0.13 eV off on average (7% of the gap). That missed our marks, but beat predicting no change between like cases. Against 24 measured levels of transition metals placed likewise, HSE06 was 0.18 eV off on average (13% of the gap). That passed our check. Against 9 measured levels in insulators, which are less surely assigned, HSE06 gave a value for 7, and was 0.54 eV off on average (8% of the insulator's calculated gap), mostly too low. That missed our marks, but beat predicting no change between like cases. Against 36 measured valence offsets at insulators, HSE06 was 0.73 eV off on average (36% of their size), mostly too low. That missed our marks, but beat predicting no change between like cases. HSE06's isotropic hyperfine couplings were a median of 22% from 9 measured ones. That missed our marks, but beat predicting no change between like cases."], "members": [{"member": "5.8 Å into the Al₀.₂₅Ga₀.₇₅N from interface 1, the metal face, (0001), of Al₀.₂₅Ga₀.₇₅N under SiO₂ (at Ga87, which was bonded to four N)", "note": "In HSE06's charge +4, +3 and +2 a neighbouring N has moved into the vacant site and left its own, which makes another defect. So a level between such a charge and another joins two different defects. In HSE06 these atoms have left their sites in the clean stack, by up to 2.7 Å: in charge +3, N73. The energies and levels of such a charge include that rearrangement. In charge +4 the atoms ended in different forms in HSE06 and r²SCAN, so part of their difference is one of structure. A cell of twice the area moves HSE06's energy of charge +4 by -0.20 eV and −3 by -0.16 eV, so the values aren't converged to better than that.", "HSE06": -0.07, "HISS": 0.44, "TASK": -0.64, "r²SCAN": -0.58}, {"member": "0.8 Å into the Al₀.₂₅Ga₀.₇₅N from interface 1, the metal face, (0001), of Al₀.₂₅Ga₀.₇₅N under SiO₂ (at Ga139, which was bonded to three N and one O)", "note": "In HSE06's charge +4 and +3 a neighbouring N has moved into the vacant site and left its own, which makes another defect. So a level between such a charge and another joins two different defects. In HSE06 these atoms have left their sites in the clean stack, by up to 3.2 Å: in charge +4, +3, +2 and +1, N134 and O261; in charge 0 and −1, O152, O247 and O261; in charge −2 and −3, Al144. The energies and levels of such a charge include that rearrangement. In HSE06's charge 0 and −1 the stack has rebonded well beyond the defect, and an atom over 5 Å away has moved by over 1 Å. Its energy and levels include that rearrangement. A cell of twice the area moves HSE06's energy of charge −3 by -1.89 eV, so the values aren't converged to better than that. In a cell of twice the area, charge −3 relaxed to other bonds, which is part of its change there. In HSE06's charge −1 the atoms that have moved or rebonded reach nearly or right across the cell, so that form may need its own periodic images. ", "HSE06": -0.52, "HISS": -0.05, "TASK": -1.2}], "agreement": {"margin": 0.05, "HISS against HSE06": {"on_each_member's_sign": {"agree": 0, "disagree": 1, "too_close_to_tell": 1}, "on_each_pair's_order": {"agree": 1, "disagree": 0}, "mean_difference": 0.49, "mean_absolute_difference_as_percent_of_the_mean_size": 166.1, "mean_absolute_difference_in_changes_between_members_as_percent_of_their_mean_size": 8.9}, "TASK against HSE06": {"on_each_member's_sign": {"agree": 2, "disagree": 0}, "on_each_pair's_order": {"agree": 1, "disagree": 0}, "mean_difference": -0.625, "mean_absolute_difference_as_percent_of_the_mean_size": 211.9, "mean_absolute_difference_in_changes_between_members_as_percent_of_their_mean_size": 24.4}}}, {"quantity": "the level +3/+2, in eV over the valence edge of Al₀.₂₅Ga₀.₇₅N", "methods_and_checks": ["Plane-wave PAW DFT, with waves that fade out about a cutoff of 510 eV and end at 561, the one k-point (¼, ¼, ¼) and 0.01 eV of Gaussian smearing. The meta-GGA r²SCAN and the screened hybrid HSE06 each relaxed all the atoms, at a fixed lattice. Each cell is a periodic stack of 200 to 350 atoms or so, and a charge's images are corrected for in a model of layered dielectrics. Each charge has the lowest form that a search found near that site with the charge kept at the defect. Where a level lies outside the stack's gap, one of its charges is only metastable, and may lie several eV over a form that gives its carrier to the bands. A layer's band edges are calculated apart, in the same functional on a k-mesh, and lined up by the potential at its inner atoms. They are the bulk material's, and lack a thin layer's confinement, though a monolayer's are those of the lone sheet. A crystal's have r²SCAN's shift from spin–orbit coupling, which nothing else has, and a glass's lie in the tails of its bands. Against 10 measured levels of dangling bonds at Si and SiC under SiO₂, HSE06 was 0.58 eV off on average (28% of the gap). That failed our check, as it did no better between like cases than predicting no change. On Si its +1/0 levels were on average 0.31 eV too low (28%), and its 0/−1 levels 0.13 eV too high (12%). On SiC those of a C adatom over a second-layer C, which may not be the measured centre, were 2.01 eV too high (62%). On the hollow site, which was tried afterwards, its +1/0 level was 0.43 eV too low (13%), and its 0/−1 level 0.92 eV too high (28%). Against 46 measured levels of main-group defects in bulk crystals, placed in the middle of such stacks' channels, HSE06 gave a value for 43, and was 0.13 eV off on average (7% of the gap). That missed our marks, but beat predicting no change between like cases. Against 24 measured levels of transition metals placed likewise, HSE06 was 0.18 eV off on average (13% of the gap). That passed our check. Against 9 measured levels in insulators, which are less surely assigned, HSE06 gave a value for 7, and was 0.54 eV off on average (8% of the insulator's calculated gap), mostly too low. That missed our marks, but beat predicting no change between like cases. Against 36 measured valence offsets at insulators, HSE06 was 0.73 eV off on average (36% of their size), mostly too low. That missed our marks, but beat predicting no change between like cases. HSE06's isotropic hyperfine couplings were a median of 22% from 9 measured ones. That missed our marks, but beat predicting no change between like cases."], "members": [{"member": "5.8 Å into the Al₀.₂₅Ga₀.₇₅N from interface 1, the metal face, (0001), of Al₀.₂₅Ga₀.₇₅N under SiO₂ (at Ga87, which was bonded to four N)", "note": "In HSE06 these two charges are never the lowest together. In HSE06's charge +4, +3 and +2 a neighbouring N has moved into the vacant site and left its own, which makes another defect. So a level between such a charge and another joins two different defects. In HSE06 these atoms have left their sites in the clean stack, by up to 2.7 Å: in charge +3, N73. The energies and levels of such a charge include that rearrangement. In charge +4 the atoms ended in different forms in HSE06 and r²SCAN, so part of their difference is one of structure. A cell of twice the area moves HSE06's energy of charge +4 by -0.20 eV and −3 by -0.16 eV, so the values aren't converged to better than that.", "HSE06": 0.97, "HISS": 1.46, "TASK": 0.88, "r²SCAN": 0.47}, {"member": "0.8 Å into the Al₀.₂₅Ga₀.₇₅N from interface 1, the metal face, (0001), of Al₀.₂₅Ga₀.₇₅N under SiO₂ (at Ga139, which was bonded to three N and one O)", "note": "In HSE06's charge +4 and +3 a neighbouring N has moved into the vacant site and left its own, which makes another defect. So a level between such a charge and another joins two different defects. In HSE06 these atoms have left their sites in the clean stack, by up to 3.2 Å: in charge +4, +3, +2 and +1, N134 and O261; in charge 0 and −1, O152, O247 and O261; in charge −2 and −3, Al144. The energies and levels of such a charge include that rearrangement. In HSE06's charge 0 and −1 the stack has rebonded well beyond the defect, and an atom over 5 Å away has moved by over 1 Å. Its energy and levels include that rearrangement. A cell of twice the area moves HSE06's energy of charge −3 by -1.89 eV, so the values aren't converged to better than that. In a cell of twice the area, charge −3 relaxed to other bonds, which is part of its change there. In HSE06's charge −1 the atoms that have moved or rebonded reach nearly or right across the cell, so that form may need its own periodic images. ", "HSE06": 1.42, "HISS": 1.77, "TASK": 1.13, "r²SCAN": 0.79}], "agreement": {"margin": 0.05, "HISS against HSE06": {"on_each_member's_sign": {"agree": 2, "disagree": 0}, "on_each_pair's_order": {"agree": 1, "disagree": 0}, "mean_difference": 0.42, "mean_absolute_difference_as_percent_of_the_mean_size": 35.1, "mean_absolute_difference_in_changes_between_members_as_percent_of_their_mean_size": 31.1}, "TASK against HSE06": {"on_each_member's_sign": {"agree": 2, "disagree": 0}, "on_each_pair's_order": {"agree": 1, "disagree": 0}, "mean_difference": -0.19, "mean_absolute_difference_as_percent_of_the_mean_size": 15.9, "mean_absolute_difference_in_changes_between_members_as_percent_of_their_mean_size": 44.4}, "r²SCAN against HSE06": {"on_each_member's_sign": {"agree": 2, "disagree": 0}, "on_each_pair's_order": {"agree": 1, "disagree": 0}, "mean_difference": -0.565, "mean_absolute_difference_as_percent_of_the_mean_size": 47.3, "mean_absolute_difference_in_changes_between_members_as_percent_of_their_mean_size": 28.9}}}, {"quantity": "the level +2/+1, in eV over the valence edge of Al₀.₂₅Ga₀.₇₅N", "methods_and_checks": ["Plane-wave PAW DFT, with waves that fade out about a cutoff of 510 eV and end at 561, the one k-point (¼, ¼, ¼) and 0.01 eV of Gaussian smearing. The meta-GGA r²SCAN and the screened hybrid HSE06 each relaxed all the atoms, at a fixed lattice. Each cell is a periodic stack of 200 to 350 atoms or so, and a charge's images are corrected for in a model of layered dielectrics. Each charge has the lowest form that a search found near that site with the charge kept at the defect. Where a level lies outside the stack's gap, one of its charges is only metastable, and may lie several eV over a form that gives its carrier to the bands. A layer's band edges are calculated apart, in the same functional on a k-mesh, and lined up by the potential at its inner atoms. They are the bulk material's, and lack a thin layer's confinement, though a monolayer's are those of the lone sheet. A crystal's have r²SCAN's shift from spin–orbit coupling, which nothing else has, and a glass's lie in the tails of its bands. Against 10 measured levels of dangling bonds at Si and SiC under SiO₂, HSE06 was 0.58 eV off on average (28% of the gap). That failed our check, as it did no better between like cases than predicting no change. On Si its +1/0 levels were on average 0.31 eV too low (28%), and its 0/−1 levels 0.13 eV too high (12%). On SiC those of a C adatom over a second-layer C, which may not be the measured centre, were 2.01 eV too high (62%). On the hollow site, which was tried afterwards, its +1/0 level was 0.43 eV too low (13%), and its 0/−1 level 0.92 eV too high (28%). Against 46 measured levels of main-group defects in bulk crystals, placed in the middle of such stacks' channels, HSE06 gave a value for 43, and was 0.13 eV off on average (7% of the gap). That missed our marks, but beat predicting no change between like cases. Against 24 measured levels of transition metals placed likewise, HSE06 was 0.18 eV off on average (13% of the gap). That passed our check. Against 9 measured levels in insulators, which are less surely assigned, HSE06 gave a value for 7, and was 0.54 eV off on average (8% of the insulator's calculated gap), mostly too low. That missed our marks, but beat predicting no change between like cases. Against 36 measured valence offsets at insulators, HSE06 was 0.73 eV off on average (36% of their size), mostly too low. That missed our marks, but beat predicting no change between like cases. HSE06's isotropic hyperfine couplings were a median of 22% from 9 measured ones. That missed our marks, but beat predicting no change between like cases."], "members": [{"member": "5.8 Å into the Al₀.₂₅Ga₀.₇₅N from interface 1, the metal face, (0001), of Al₀.₂₅Ga₀.₇₅N under SiO₂ (at Ga87, which was bonded to four N)", "note": "In HSE06 these two charges are never the lowest together. In HSE06's charge +4, +3 and +2 a neighbouring N has moved into the vacant site and left its own, which makes another defect. So a level between such a charge and another joins two different defects. In HSE06 these atoms have left their sites in the clean stack, by up to 2.7 Å: in charge +3, N73. The energies and levels of such a charge include that rearrangement. In charge +4 the atoms ended in different forms in HSE06 and r²SCAN, so part of their difference is one of structure. A cell of twice the area moves HSE06's energy of charge +4 by -0.20 eV and −3 by -0.16 eV, so the values aren't converged to better than that.", "HSE06": 0.7, "HISS": 0.36, "TASK": -0.79, "r²SCAN": -0.38}, {"member": "0.8 Å into the Al₀.₂₅Ga₀.₇₅N from interface 1, the metal face, (0001), of Al₀.₂₅Ga₀.₇₅N under SiO₂ (at Ga139, which was bonded to three N and one O)", "note": "In HSE06's charge +4 and +3 a neighbouring N has moved into the vacant site and left its own, which makes another defect. So a level between such a charge and another joins two different defects. In HSE06 these atoms have left their sites in the clean stack, by up to 3.2 Å: in charge +4, +3, +2 and +1, N134 and O261; in charge 0 and −1, O152, O247 and O261; in charge −2 and −3, Al144. The energies and levels of such a charge include that rearrangement. In HSE06's charge 0 and −1 the stack has rebonded well beyond the defect, and an atom over 5 Å away has moved by over 1 Å. Its energy and levels include that rearrangement. A cell of twice the area moves HSE06's energy of charge −3 by -1.89 eV, so the values aren't converged to better than that. In a cell of twice the area, charge −3 relaxed to other bonds, which is part of its change there. In HSE06's charge −1 the atoms that have moved or rebonded reach nearly or right across the cell, so that form may need its own periodic images. ", "HSE06": 1.83, "HISS": 2.17, "TASK": 1.27, "r²SCAN": 1.23}], "agreement": {"margin": 0.05, "HISS against HSE06": {"on_each_member's_sign": {"agree": 2, "disagree": 0}, "on_each_pair's_order": {"agree": 1, "disagree": 0}, "mean_difference": 0.0, "mean_absolute_difference_as_percent_of_the_mean_size": 26.9, "mean_absolute_difference_in_changes_between_members_as_percent_of_their_mean_size": 60.2}, "TASK against HSE06": {"on_each_member's_sign": {"agree": 1, "disagree": 1}, "on_each_pair's_order": {"agree": 1, "disagree": 0}, "mean_difference": -1.02, "mean_absolute_difference_as_percent_of_the_mean_size": 81.0, "mean_absolute_difference_in_changes_between_members_as_percent_of_their_mean_size": 82.3}, "r²SCAN against HSE06": {"on_each_member's_sign": {"agree": 1, "disagree": 1}, "on_each_pair's_order": {"agree": 1, "disagree": 0}, "mean_difference": -0.84, "mean_absolute_difference_as_percent_of_the_mean_size": 66.4, "mean_absolute_difference_in_changes_between_members_as_percent_of_their_mean_size": 42.5}}}, {"quantity": "the level +1/0, in eV over the valence edge of Al₀.₂₅Ga₀.₇₅N", "methods_and_checks": ["Plane-wave PAW DFT, with waves that fade out about a cutoff of 510 eV and end at 561, the one k-point (¼, ¼, ¼) and 0.01 eV of Gaussian smearing. The meta-GGA r²SCAN and the screened hybrid HSE06 each relaxed all the atoms, at a fixed lattice. Each cell is a periodic stack of 200 to 350 atoms or so, and a charge's images are corrected for in a model of layered dielectrics. Each charge has the lowest form that a search found near that site with the charge kept at the defect. Where a level lies outside the stack's gap, one of its charges is only metastable, and may lie several eV over a form that gives its carrier to the bands. A layer's band edges are calculated apart, in the same functional on a k-mesh, and lined up by the potential at its inner atoms. They are the bulk material's, and lack a thin layer's confinement, though a monolayer's are those of the lone sheet. A crystal's have r²SCAN's shift from spin–orbit coupling, which nothing else has, and a glass's lie in the tails of its bands. Against 10 measured levels of dangling bonds at Si and SiC under SiO₂, HSE06 was 0.58 eV off on average (28% of the gap). That failed our check, as it did no better between like cases than predicting no change. On Si its +1/0 levels were on average 0.31 eV too low (28%), and its 0/−1 levels 0.13 eV too high (12%). On SiC those of a C adatom over a second-layer C, which may not be the measured centre, were 2.01 eV too high (62%). On the hollow site, which was tried afterwards, its +1/0 level was 0.43 eV too low (13%), and its 0/−1 level 0.92 eV too high (28%). Against 46 measured levels of main-group defects in bulk crystals, placed in the middle of such stacks' channels, HSE06 gave a value for 43, and was 0.13 eV off on average (7% of the gap). That missed our marks, but beat predicting no change between like cases. Against 24 measured levels of transition metals placed likewise, HSE06 was 0.18 eV off on average (13% of the gap). That passed our check. Against 9 measured levels in insulators, which are less surely assigned, HSE06 gave a value for 7, and was 0.54 eV off on average (8% of the insulator's calculated gap), mostly too low. That missed our marks, but beat predicting no change between like cases. Against 36 measured valence offsets at insulators, HSE06 was 0.73 eV off on average (36% of their size), mostly too low. That missed our marks, but beat predicting no change between like cases. HSE06's isotropic hyperfine couplings were a median of 22% from 9 measured ones. That missed our marks, but beat predicting no change between like cases."], "members": [{"member": "5.8 Å into the Al₀.₂₅Ga₀.₇₅N from interface 1, the metal face, (0001), of Al₀.₂₅Ga₀.₇₅N under SiO₂ (at Ga87, which was bonded to four N)", "note": "In HSE06's charge +4, +3 and +2 a neighbouring N has moved into the vacant site and left its own, which makes another defect. So a level between such a charge and another joins two different defects. In HSE06 these atoms have left their sites in the clean stack, by up to 2.7 Å: in charge +3, N73. The energies and levels of such a charge include that rearrangement. In charge +4 the atoms ended in different forms in HSE06 and r²SCAN, so part of their difference is one of structure. A cell of twice the area moves HSE06's energy of charge +4 by -0.20 eV and −3 by -0.16 eV, so the values aren't converged to better than that.", "HSE06": 0.84, "HISS": 1.38, "TASK": 0.22, "r²SCAN": 0.21}, {"member": "3.2 Å into the Al₀.₂₅Ga₀.₇₅N from interface 1, the metal face, (0001), of Al₀.₂₅Ga₀.₇₅N under SiO₂ (at Ga118, which was bonded to four N)", "HSE06": 0.89, "HISS": 1.42, "TASK": 0.28, "r²SCAN": 0.27}, {"member": "0.8 Å into the Al₀.₂₅Ga₀.₇₅N from interface 1, the metal face, (0001), of Al₀.₂₅Ga₀.₇₅N under SiO₂ (at Ga139, which was bonded to three N and one O)", "note": "In HSE06's charge +4 and +3 a neighbouring N has moved into the vacant site and left its own, which makes another defect. So a level between such a charge and another joins two different defects. In HSE06 these atoms have left their sites in the clean stack, by up to 3.2 Å: in charge +4, +3, +2 and +1, N134 and O261; in charge 0 and −1, O152, O247 and O261; in charge −2 and −3, Al144. The energies and levels of such a charge include that rearrangement. In HSE06's charge 0 and −1 the stack has rebonded well beyond the defect, and an atom over 5 Å away has moved by over 1 Å. Its energy and levels include that rearrangement. A cell of twice the area moves HSE06's energy of charge −3 by -1.89 eV, so the values aren't converged to better than that. In a cell of twice the area, charge −3 relaxed to other bonds, which is part of its change there. In HSE06's charge −1 the atoms that have moved or rebonded reach nearly or right across the cell, so that form may need its own periodic images. ", "HSE06": 2.13, "HISS": 2.71, "TASK": 1.66, "r²SCAN": 1.52}], "agreement": {"margin": 0.05, "HISS against HSE06": {"on_each_member's_sign": {"agree": 3, "disagree": 0}, "on_each_pair's_order": {"agree": 2, "disagree": 0, "too_close_to_tell": 1}, "mean_difference": 0.55, "mean_absolute_difference_as_percent_of_the_mean_size": 42.7, "mean_absolute_difference_in_changes_between_members_as_percent_of_their_mean_size": 3.9}, "TASK against HSE06": {"on_each_member's_sign": {"agree": 3, "disagree": 0}, "on_each_pair's_order": {"agree": 2, "disagree": 0, "too_close_to_tell": 1}, "mean_difference": -0.567, "mean_absolute_difference_as_percent_of_the_mean_size": 44.0, "mean_absolute_difference_in_changes_between_members_as_percent_of_their_mean_size": 11.6}, "r²SCAN against HSE06": {"on_each_member's_sign": {"agree": 3, "disagree": 0}, "on_each_pair's_order": {"agree": 2, "disagree": 0, "too_close_to_tell": 1}, "mean_difference": -0.62, "mean_absolute_difference_as_percent_of_the_mean_size": 48.2, "mean_absolute_difference_in_changes_between_members_as_percent_of_their_mean_size": 1.6}}}, {"quantity": "the level 0/−1, in eV over the valence edge of Al₀.₂₅Ga₀.₇₅N", "methods_and_checks": ["Plane-wave PAW DFT, with waves that fade out about a cutoff of 510 eV and end at 561, the one k-point (¼, ¼, ¼) and 0.01 eV of Gaussian smearing. The meta-GGA r²SCAN and the screened hybrid HSE06 each relaxed all the atoms, at a fixed lattice. Each cell is a periodic stack of 200 to 350 atoms or so, and a charge's images are corrected for in a model of layered dielectrics. Each charge has the lowest form that a search found near that site with the charge kept at the defect. Where a level lies outside the stack's gap, one of its charges is only metastable, and may lie several eV over a form that gives its carrier to the bands. A layer's band edges are calculated apart, in the same functional on a k-mesh, and lined up by the potential at its inner atoms. They are the bulk material's, and lack a thin layer's confinement, though a monolayer's are those of the lone sheet. A crystal's have r²SCAN's shift from spin–orbit coupling, which nothing else has, and a glass's lie in the tails of its bands. Against 10 measured levels of dangling bonds at Si and SiC under SiO₂, HSE06 was 0.58 eV off on average (28% of the gap). That failed our check, as it did no better between like cases than predicting no change. On Si its +1/0 levels were on average 0.31 eV too low (28%), and its 0/−1 levels 0.13 eV too high (12%). On SiC those of a C adatom over a second-layer C, which may not be the measured centre, were 2.01 eV too high (62%). On the hollow site, which was tried afterwards, its +1/0 level was 0.43 eV too low (13%), and its 0/−1 level 0.92 eV too high (28%). Against 46 measured levels of main-group defects in bulk crystals, placed in the middle of such stacks' channels, HSE06 gave a value for 43, and was 0.13 eV off on average (7% of the gap). That missed our marks, but beat predicting no change between like cases. Against 24 measured levels of transition metals placed likewise, HSE06 was 0.18 eV off on average (13% of the gap). That passed our check. Against 9 measured levels in insulators, which are less surely assigned, HSE06 gave a value for 7, and was 0.54 eV off on average (8% of the insulator's calculated gap), mostly too low. That missed our marks, but beat predicting no change between like cases. Against 36 measured valence offsets at insulators, HSE06 was 0.73 eV off on average (36% of their size), mostly too low. That missed our marks, but beat predicting no change between like cases. HSE06's isotropic hyperfine couplings were a median of 22% from 9 measured ones. That missed our marks, but beat predicting no change between like cases."], "members": [{"member": "5.8 Å into the Al₀.₂₅Ga₀.₇₅N from interface 1, the metal face, (0001), of Al₀.₂₅Ga₀.₇₅N under SiO₂ (at Ga87, which was bonded to four N)", "note": "In HSE06's charge +4, +3 and +2 a neighbouring N has moved into the vacant site and left its own, which makes another defect. So a level between such a charge and another joins two different defects. In HSE06 these atoms have left their sites in the clean stack, by up to 2.7 Å: in charge +3, N73. The energies and levels of such a charge include that rearrangement. In charge +4 the atoms ended in different forms in HSE06 and r²SCAN, so part of their difference is one of structure. A cell of twice the area moves HSE06's energy of charge +4 by -0.20 eV and −3 by -0.16 eV, so the values aren't converged to better than that.", "HSE06": 1.55, "HISS": 1.95, "TASK": 1.02, "r²SCAN": 1.09}, {"member": "3.2 Å into the Al₀.₂₅Ga₀.₇₅N from interface 1, the metal face, (0001), of Al₀.₂₅Ga₀.₇₅N under SiO₂ (at Ga118, which was bonded to four N)", "HSE06": 1.59, "HISS": 2.04, "TASK": 1.03, "r²SCAN": 1.12}, {"member": "0.8 Å into the Al₀.₂₅Ga₀.₇₅N from interface 1, the metal face, (0001), of Al₀.₂₅Ga₀.₇₅N under SiO₂ (at Ga139, which was bonded to three N and one O)", "note": "In HSE06's charge +4 and +3 a neighbouring N has moved into the vacant site and left its own, which makes another defect. So a level between such a charge and another joins two different defects. In HSE06 these atoms have left their sites in the clean stack, by up to 3.2 Å: in charge +4, +3, +2 and +1, N134 and O261; in charge 0 and −1, O152, O247 and O261; in charge −2 and −3, Al144. The energies and levels of such a charge include that rearrangement. In HSE06's charge 0 and −1 the stack has rebonded well beyond the defect, and an atom over 5 Å away has moved by over 1 Å. Its energy and levels include that rearrangement. A cell of twice the area moves HSE06's energy of charge −3 by -1.89 eV, so the values aren't converged to better than that. In a cell of twice the area, charge −3 relaxed to other bonds, which is part of its change there. In HSE06's charge −1 the atoms that have moved or rebonded reach nearly or right across the cell, so that form may need its own periodic images. ", "HSE06": 2.14, "HISS": 2.66, "TASK": 1.61, "r²SCAN": 1.62}], "agreement": {"margin": 0.05, "HISS against HSE06": {"on_each_member's_sign": {"agree": 3, "disagree": 0}, "on_each_pair's_order": {"agree": 2, "disagree": 0, "too_close_to_tell": 1}, "mean_difference": 0.457, "mean_absolute_difference_as_percent_of_the_mean_size": 25.9, "mean_absolute_difference_in_changes_between_members_as_percent_of_their_mean_size": 20.3}, "TASK against HSE06": {"on_each_member's_sign": {"agree": 3, "disagree": 0}, "on_each_pair's_order": {"agree": 2, "disagree": 0, "too_close_to_tell": 1}, "mean_difference": -0.54, "mean_absolute_difference_as_percent_of_the_mean_size": 30.7, "mean_absolute_difference_in_changes_between_members_as_percent_of_their_mean_size": 5.1}, "r²SCAN against HSE06": {"on_each_member's_sign": {"agree": 3, "disagree": 0}, "on_each_pair's_order": {"agree": 2, "disagree": 0, "too_close_to_tell": 1}, "mean_difference": -0.483, "mean_absolute_difference_as_percent_of_the_mean_size": 27.5, "mean_absolute_difference_in_changes_between_members_as_percent_of_their_mean_size": 10.2}}}, {"quantity": "the level −1/−2, in eV over the valence edge of Al₀.₂₅Ga₀.₇₅N", "methods_and_checks": ["Plane-wave PAW DFT, with waves that fade out about a cutoff of 510 eV and end at 561, the one k-point (¼, ¼, ¼) and 0.01 eV of Gaussian smearing. The meta-GGA r²SCAN and the screened hybrid HSE06 each relaxed all the atoms, at a fixed lattice. Each cell is a periodic stack of 200 to 350 atoms or so, and a charge's images are corrected for in a model of layered dielectrics. Each charge has the lowest form that a search found near that site with the charge kept at the defect. Where a level lies outside the stack's gap, one of its charges is only metastable, and may lie several eV over a form that gives its carrier to the bands. A layer's band edges are calculated apart, in the same functional on a k-mesh, and lined up by the potential at its inner atoms. They are the bulk material's, and lack a thin layer's confinement, though a monolayer's are those of the lone sheet. A crystal's have r²SCAN's shift from spin–orbit coupling, which nothing else has, and a glass's lie in the tails of its bands. Against 10 measured levels of dangling bonds at Si and SiC under SiO₂, HSE06 was 0.58 eV off on average (28% of the gap). That failed our check, as it did no better between like cases than predicting no change. On Si its +1/0 levels were on average 0.31 eV too low (28%), and its 0/−1 levels 0.13 eV too high (12%). On SiC those of a C adatom over a second-layer C, which may not be the measured centre, were 2.01 eV too high (62%). On the hollow site, which was tried afterwards, its +1/0 level was 0.43 eV too low (13%), and its 0/−1 level 0.92 eV too high (28%). Against 46 measured levels of main-group defects in bulk crystals, placed in the middle of such stacks' channels, HSE06 gave a value for 43, and was 0.13 eV off on average (7% of the gap). That missed our marks, but beat predicting no change between like cases. Against 24 measured levels of transition metals placed likewise, HSE06 was 0.18 eV off on average (13% of the gap). That passed our check. Against 9 measured levels in insulators, which are less surely assigned, HSE06 gave a value for 7, and was 0.54 eV off on average (8% of the insulator's calculated gap), mostly too low. That missed our marks, but beat predicting no change between like cases. Against 36 measured valence offsets at insulators, HSE06 was 0.73 eV off on average (36% of their size), mostly too low. That missed our marks, but beat predicting no change between like cases. HSE06's isotropic hyperfine couplings were a median of 22% from 9 measured ones. That missed our marks, but beat predicting no change between like cases."], "members": [{"member": "5.8 Å into the Al₀.₂₅Ga₀.₇₅N from interface 1, the metal face, (0001), of Al₀.₂₅Ga₀.₇₅N under SiO₂ (at Ga87, which was bonded to four N)", "note": "In HSE06's charge +4, +3 and +2 a neighbouring N has moved into the vacant site and left its own, which makes another defect. So a level between such a charge and another joins two different defects. In HSE06 these atoms have left their sites in the clean stack, by up to 2.7 Å: in charge +3, N73. The energies and levels of such a charge include that rearrangement. In charge +4 the atoms ended in different forms in HSE06 and r²SCAN, so part of their difference is one of structure. A cell of twice the area moves HSE06's energy of charge +4 by -0.20 eV and −3 by -0.16 eV, so the values aren't converged to better than that.", "HSE06": 2.14, "HISS": 2.58, "TASK": 1.64, "r²SCAN": 1.64}, {"member": "3.2 Å into the Al₀.₂₅Ga₀.₇₅N from interface 1, the metal face, (0001), of Al₀.₂₅Ga₀.₇₅N under SiO₂ (at Ga118, which was bonded to four N)", "HSE06": 2.16, "HISS": 2.56, "TASK": 1.7, "r²SCAN": 1.68}, {"member": "0.8 Å into the Al₀.₂₅Ga₀.₇₅N from interface 1, the metal face, (0001), of Al₀.₂₅Ga₀.₇₅N under SiO₂ (at Ga139, which was bonded to three N and one O)", "note": "In HSE06's charge +4 and +3 a neighbouring N has moved into the vacant site and left its own, which makes another defect. So a level between such a charge and another joins two different defects. In HSE06 these atoms have left their sites in the clean stack, by up to 3.2 Å: in charge +4, +3, +2 and +1, N134 and O261; in charge 0 and −1, O152, O247 and O261; in charge −2 and −3, Al144. The energies and levels of such a charge include that rearrangement. In HSE06's charge 0 and −1 the stack has rebonded well beyond the defect, and an atom over 5 Å away has moved by over 1 Å. Its energy and levels include that rearrangement. A cell of twice the area moves HSE06's energy of charge −3 by -1.89 eV, so the values aren't converged to better than that. In a cell of twice the area, charge −3 relaxed to other bonds, which is part of its change there. In HSE06's charge −1 the atoms that have moved or rebonded reach nearly or right across the cell, so that form may need its own periodic images. ", "HSE06": 2.19, "HISS": 2.44, "TASK": 1.08, "r²SCAN": 1.36}], "agreement": {"margin": 0.05, "HISS against HSE06": {"on_each_member's_sign": {"agree": 3, "disagree": 0}, "on_each_pair's_order": {"agree": 0, "disagree": 0, "too_close_to_tell": 3}, "mean_difference": 0.363, "mean_absolute_difference_as_percent_of_the_mean_size": 16.8, "mean_absolute_difference_in_changes_between_members_as_percent_of_their_mean_size": null}, "TASK against HSE06": {"on_each_member's_sign": {"agree": 3, "disagree": 0}, "on_each_pair's_order": {"agree": 0, "disagree": 0, "too_close_to_tell": 3}, "mean_difference": -0.69, "mean_absolute_difference_as_percent_of_the_mean_size": 31.9, "mean_absolute_difference_in_changes_between_members_as_percent_of_their_mean_size": null}, "r²SCAN against HSE06": {"on_each_member's_sign": {"agree": 3, "disagree": 0}, "on_each_pair's_order": {"agree": 0, "disagree": 0, "too_close_to_tell": 3}, "mean_difference": -0.603, "mean_absolute_difference_as_percent_of_the_mean_size": 27.9, "mean_absolute_difference_in_changes_between_members_as_percent_of_their_mean_size": null}}}, {"quantity": "the level −2/−3, in eV over the valence edge of Al₀.₂₅Ga₀.₇₅N", "methods_and_checks": ["Plane-wave PAW DFT, with waves that fade out about a cutoff of 510 eV and end at 561, the one k-point (¼, ¼, ¼) and 0.01 eV of Gaussian smearing. The meta-GGA r²SCAN and the screened hybrid HSE06 each relaxed all the atoms, at a fixed lattice. Each cell is a periodic stack of 200 to 350 atoms or so, and a charge's images are corrected for in a model of layered dielectrics. Each charge has the lowest form that a search found near that site with the charge kept at the defect. Where a level lies outside the stack's gap, one of its charges is only metastable, and may lie several eV over a form that gives its carrier to the bands. A layer's band edges are calculated apart, in the same functional on a k-mesh, and lined up by the potential at its inner atoms. They are the bulk material's, and lack a thin layer's confinement, though a monolayer's are those of the lone sheet. A crystal's have r²SCAN's shift from spin–orbit coupling, which nothing else has, and a glass's lie in the tails of its bands. Against 10 measured levels of dangling bonds at Si and SiC under SiO₂, HSE06 was 0.58 eV off on average (28% of the gap). That failed our check, as it did no better between like cases than predicting no change. On Si its +1/0 levels were on average 0.31 eV too low (28%), and its 0/−1 levels 0.13 eV too high (12%). On SiC those of a C adatom over a second-layer C, which may not be the measured centre, were 2.01 eV too high (62%). On the hollow site, which was tried afterwards, its +1/0 level was 0.43 eV too low (13%), and its 0/−1 level 0.92 eV too high (28%). Against 46 measured levels of main-group defects in bulk crystals, placed in the middle of such stacks' channels, HSE06 gave a value for 43, and was 0.13 eV off on average (7% of the gap). That missed our marks, but beat predicting no change between like cases. Against 24 measured levels of transition metals placed likewise, HSE06 was 0.18 eV off on average (13% of the gap). That passed our check. Against 9 measured levels in insulators, which are less surely assigned, HSE06 gave a value for 7, and was 0.54 eV off on average (8% of the insulator's calculated gap), mostly too low. That missed our marks, but beat predicting no change between like cases. Against 36 measured valence offsets at insulators, HSE06 was 0.73 eV off on average (36% of their size), mostly too low. That missed our marks, but beat predicting no change between like cases. HSE06's isotropic hyperfine couplings were a median of 22% from 9 measured ones. That missed our marks, but beat predicting no change between like cases."], "members": [{"member": "5.8 Å into the Al₀.₂₅Ga₀.₇₅N from interface 1, the metal face, (0001), of Al₀.₂₅Ga₀.₇₅N under SiO₂ (at Ga87, which was bonded to four N)", "note": "In HSE06's charge +4, +3 and +2 a neighbouring N has moved into the vacant site and left its own, which makes another defect. So a level between such a charge and another joins two different defects. In HSE06 these atoms have left their sites in the clean stack, by up to 2.7 Å: in charge +3, N73. The energies and levels of such a charge include that rearrangement. In charge +4 the atoms ended in different forms in HSE06 and r²SCAN, so part of their difference is one of structure. A cell of twice the area moves HSE06's energy of charge +4 by -0.20 eV and −3 by -0.16 eV, so the values aren't converged to better than that.", "HSE06": 2.53, "HISS": 2.99, "TASK": 2.04, "r²SCAN": 2.08}, {"member": "3.2 Å into the Al₀.₂₅Ga₀.₇₅N from interface 1, the metal face, (0001), of Al₀.₂₅Ga₀.₇₅N under SiO₂ (at Ga118, which was bonded to four N)", "HSE06": 3.09, "HISS": 3.65, "TASK": 2.53, "r²SCAN": 2.51}, {"member": "0.8 Å into the Al₀.₂₅Ga₀.₇₅N from interface 1, the metal face, (0001), of Al₀.₂₅Ga₀.₇₅N under SiO₂ (at Ga139, which was bonded to three N and one O)", "note": "In HSE06's charge +4 and +3 a neighbouring N has moved into the vacant site and left its own, which makes another defect. So a level between such a charge and another joins two different defects. In HSE06 these atoms have left their sites in the clean stack, by up to 3.2 Å: in charge +4, +3, +2 and +1, N134 and O261; in charge 0 and −1, O152, O247 and O261; in charge −2 and −3, Al144. The energies and levels of such a charge include that rearrangement. In HSE06's charge 0 and −1 the stack has rebonded well beyond the defect, and an atom over 5 Å away has moved by over 1 Å. Its energy and levels include that rearrangement. A cell of twice the area moves HSE06's energy of charge −3 by -1.89 eV, so the values aren't converged to better than that. In a cell of twice the area, charge −3 relaxed to other bonds, which is part of its change there. In HSE06's charge −1 the atoms that have moved or rebonded reach nearly or right across the cell, so that form may need its own periodic images. ", "HSE06": 2.73, "HISS": 3.3, "TASK": 2.2, "r²SCAN": 2.22}], "agreement": {"margin": 0.05, "HISS against HSE06": {"on_each_member's_sign": {"agree": 3, "disagree": 0}, "on_each_pair's_order": {"agree": 3, "disagree": 0}, "mean_difference": 0.53, "mean_absolute_difference_as_percent_of_the_mean_size": 19.0, "mean_absolute_difference_in_changes_between_members_as_percent_of_their_mean_size": 19.6}, "TASK against HSE06": {"on_each_member's_sign": {"agree": 3, "disagree": 0}, "on_each_pair's_order": {"agree": 3, "disagree": 0}, "mean_difference": -0.527, "mean_absolute_difference_as_percent_of_the_mean_size": 18.9, "mean_absolute_difference_in_changes_between_members_as_percent_of_their_mean_size": 12.5}, "r²SCAN against HSE06": {"on_each_member's_sign": {"agree": 3, "disagree": 0}, "on_each_pair's_order": {"agree": 3, "disagree": 0}, "mean_difference": -0.513, "mean_absolute_difference_as_percent_of_the_mean_size": 18.4, "mean_absolute_difference_in_changes_between_members_as_percent_of_their_mean_size": 23.2}}}, {"quantity": "the formation energy of charge +4, in eV, with atoms exchanged with their elements and the Fermi level at the valence edge of Al₀.₂₅Ga₀.₇₅N", "methods_and_checks": ["Plane-wave PAW DFT, with waves that fade out about a cutoff of 510 eV and end at 561, the one k-point (¼, ¼, ¼) and 0.01 eV of Gaussian smearing. The meta-GGA r²SCAN and the screened hybrid HSE06 each relaxed all the atoms, at a fixed lattice. Each cell is a periodic stack of 200 to 350 atoms or so, and a charge's images are corrected for in a model of layered dielectrics. Each charge has the lowest form that a search found near that site with the charge kept at the defect. Where a level lies outside the stack's gap, one of its charges is only metastable, and may lie several eV over a form that gives its carrier to the bands. A layer's band edges are calculated apart, in the same functional on a k-mesh, and lined up by the potential at its inner atoms. They are the bulk material's, and lack a thin layer's confinement, though a monolayer's are those of the lone sheet. A crystal's have r²SCAN's shift from spin–orbit coupling, which nothing else has, and a glass's lie in the tails of its bands. Against 10 measured levels of dangling bonds at Si and SiC under SiO₂, HSE06 was 0.58 eV off on average (28% of the gap). That failed our check, as it did no better between like cases than predicting no change. On Si its +1/0 levels were on average 0.31 eV too low (28%), and its 0/−1 levels 0.13 eV too high (12%). On SiC those of a C adatom over a second-layer C, which may not be the measured centre, were 2.01 eV too high (62%). On the hollow site, which was tried afterwards, its +1/0 level was 0.43 eV too low (13%), and its 0/−1 level 0.92 eV too high (28%). Against 46 measured levels of main-group defects in bulk crystals, placed in the middle of such stacks' channels, HSE06 gave a value for 43, and was 0.13 eV off on average (7% of the gap). That missed our marks, but beat predicting no change between like cases. Against 24 measured levels of transition metals placed likewise, HSE06 was 0.18 eV off on average (13% of the gap). That passed our check. Against 9 measured levels in insulators, which are less surely assigned, HSE06 gave a value for 7, and was 0.54 eV off on average (8% of the insulator's calculated gap), mostly too low. That missed our marks, but beat predicting no change between like cases. Against 36 measured valence offsets at insulators, HSE06 was 0.73 eV off on average (36% of their size), mostly too low. That missed our marks, but beat predicting no change between like cases. HSE06's isotropic hyperfine couplings were a median of 22% from 9 measured ones. That missed our marks, but beat predicting no change between like cases."], "members": [{"member": "5.8 Å into the Al₀.₂₅Ga₀.₇₅N from interface 1, the metal face, (0001), of Al₀.₂₅Ga₀.₇₅N under SiO₂ (at Ga87, which was bonded to four N)", "note": "In HSE06's charge +4, +3 and +2 a neighbouring N has moved into the vacant site and left its own, which makes another defect. So a level between such a charge and another joins two different defects. In HSE06 these atoms have left their sites in the clean stack, by up to 2.7 Å: in charge +3, N73. The energies and levels of such a charge include that rearrangement. In charge +4 the atoms ended in different forms in HSE06 and r²SCAN, so part of their difference is one of structure. A cell of twice the area moves HSE06's energy of charge +4 by -0.20 eV and −3 by -0.16 eV, so the values aren't converged to better than that.", "HSE06": 5.32, "HISS": 4.26, "r²SCAN": 7.67}, {"member": "0.8 Å into the Al₀.₂₅Ga₀.₇₅N from interface 1, the metal face, (0001), of Al₀.₂₅Ga₀.₇₅N under SiO₂ (at Ga139, which was bonded to three N and one O)", "note": "In HSE06's charge +4 and +3 a neighbouring N has moved into the vacant site and left its own, which makes another defect. So a level between such a charge and another joins two different defects. In HSE06 these atoms have left their sites in the clean stack, by up to 3.2 Å: in charge +4, +3, +2 and +1, N134 and O261; in charge 0 and −1, O152, O247 and O261; in charge −2 and −3, Al144. The energies and levels of such a charge include that rearrangement. In HSE06's charge 0 and −1 the stack has rebonded well beyond the defect, and an atom over 5 Å away has moved by over 1 Å. Its energy and levels include that rearrangement. A cell of twice the area moves HSE06's energy of charge −3 by -1.89 eV, so the values aren't converged to better than that. In a cell of twice the area, charge −3 relaxed to other bonds, which is part of its change there. In HSE06's charge −1 the atoms that have moved or rebonded reach nearly or right across the cell, so that form may need its own periodic images. ", "HSE06": 1.51, "HISS": 0.07}], "agreement": {"margin": 0.05, "all methods": {"on_each_member's_sign": {"agree": 2, "disagree": 0}, "on_each_pair's_order": {"agree": 1, "disagree": 0}}, "HISS against HSE06": {"on_each_member's_sign": {"agree": 2, "disagree": 0}, "on_each_pair's_order": {"agree": 1, "disagree": 0}, "mean_difference": -1.25, "mean_absolute_difference_as_percent_of_the_mean_size": 36.6, "mean_absolute_difference_in_changes_between_members_as_percent_of_their_mean_size": 10.0}}}, {"quantity": "the formation energy of charge +3, in eV, with atoms exchanged with their elements and the Fermi level at the valence edge of Al₀.₂₅Ga₀.₇₅N", "methods_and_checks": ["Plane-wave PAW DFT, with waves that fade out about a cutoff of 510 eV and end at 561, the one k-point (¼, ¼, ¼) and 0.01 eV of Gaussian smearing. The meta-GGA r²SCAN and the screened hybrid HSE06 each relaxed all the atoms, at a fixed lattice. Each cell is a periodic stack of 200 to 350 atoms or so, and a charge's images are corrected for in a model of layered dielectrics. Each charge has the lowest form that a search found near that site with the charge kept at the defect. Where a level lies outside the stack's gap, one of its charges is only metastable, and may lie several eV over a form that gives its carrier to the bands. A layer's band edges are calculated apart, in the same functional on a k-mesh, and lined up by the potential at its inner atoms. They are the bulk material's, and lack a thin layer's confinement, though a monolayer's are those of the lone sheet. A crystal's have r²SCAN's shift from spin–orbit coupling, which nothing else has, and a glass's lie in the tails of its bands. Against 10 measured levels of dangling bonds at Si and SiC under SiO₂, HSE06 was 0.58 eV off on average (28% of the gap). That failed our check, as it did no better between like cases than predicting no change. On Si its +1/0 levels were on average 0.31 eV too low (28%), and its 0/−1 levels 0.13 eV too high (12%). On SiC those of a C adatom over a second-layer C, which may not be the measured centre, were 2.01 eV too high (62%). On the hollow site, which was tried afterwards, its +1/0 level was 0.43 eV too low (13%), and its 0/−1 level 0.92 eV too high (28%). Against 46 measured levels of main-group defects in bulk crystals, placed in the middle of such stacks' channels, HSE06 gave a value for 43, and was 0.13 eV off on average (7% of the gap). That missed our marks, but beat predicting no change between like cases. Against 24 measured levels of transition metals placed likewise, HSE06 was 0.18 eV off on average (13% of the gap). That passed our check. Against 9 measured levels in insulators, which are less surely assigned, HSE06 gave a value for 7, and was 0.54 eV off on average (8% of the insulator's calculated gap), mostly too low. That missed our marks, but beat predicting no change between like cases. Against 36 measured valence offsets at insulators, HSE06 was 0.73 eV off on average (36% of their size), mostly too low. That missed our marks, but beat predicting no change between like cases. HSE06's isotropic hyperfine couplings were a median of 22% from 9 measured ones. That missed our marks, but beat predicting no change between like cases."], "members": [{"member": "5.8 Å into the Al₀.₂₅Ga₀.₇₅N from interface 1, the metal face, (0001), of Al₀.₂₅Ga₀.₇₅N under SiO₂ (at Ga87, which was bonded to four N)", "note": "In HSE06's charge +4, +3 and +2 a neighbouring N has moved into the vacant site and left its own, which makes another defect. So a level between such a charge and another joins two different defects. In HSE06 these atoms have left their sites in the clean stack, by up to 2.7 Å: in charge +3, N73. The energies and levels of such a charge include that rearrangement. In charge +4 the atoms ended in different forms in HSE06 and r²SCAN, so part of their difference is one of structure. A cell of twice the area moves HSE06's energy of charge +4 by -0.20 eV and −3 by -0.16 eV, so the values aren't converged to better than that.", "HSE06": 5.25, "HISS": 4.7, "r²SCAN": 7.09}, {"member": "0.8 Å into the Al₀.₂₅Ga₀.₇₅N from interface 1, the metal face, (0001), of Al₀.₂₅Ga₀.₇₅N under SiO₂ (at Ga139, which was bonded to three N and one O)", "note": "In HSE06's charge +4 and +3 a neighbouring N has moved into the vacant site and left its own, which makes another defect. So a level between such a charge and another joins two different defects. In HSE06 these atoms have left their sites in the clean stack, by up to 3.2 Å: in charge +4, +3, +2 and +1, N134 and O261; in charge 0 and −1, O152, O247 and O261; in charge −2 and −3, Al144. The energies and levels of such a charge include that rearrangement. In HSE06's charge 0 and −1 the stack has rebonded well beyond the defect, and an atom over 5 Å away has moved by over 1 Å. Its energy and levels include that rearrangement. A cell of twice the area moves HSE06's energy of charge −3 by -1.89 eV, so the values aren't converged to better than that. In a cell of twice the area, charge −3 relaxed to other bonds, which is part of its change there. In HSE06's charge −1 the atoms that have moved or rebonded reach nearly or right across the cell, so that form may need its own periodic images. ", "HSE06": 0.99, "HISS": 0.02, "r²SCAN": 2.89}], "agreement": {"margin": 0.05, "all methods": {"on_each_member's_sign": {"agree": 1, "disagree": 0, "too_close_to_tell": 1}, "on_each_pair's_order": {"agree": 1, "disagree": 0}}, "HISS against HSE06": {"on_each_member's_sign": {"agree": 1, "disagree": 0, "too_close_to_tell": 1}, "on_each_pair's_order": {"agree": 1, "disagree": 0}, "mean_difference": -0.76, "mean_absolute_difference_as_percent_of_the_mean_size": 24.4, "mean_absolute_difference_in_changes_between_members_as_percent_of_their_mean_size": 9.9}, "r²SCAN against HSE06": {"on_each_member's_sign": {"agree": 2, "disagree": 0}, "on_each_pair's_order": {"agree": 1, "disagree": 0}, "mean_difference": 1.87, "mean_absolute_difference_as_percent_of_the_mean_size": 59.9, "mean_absolute_difference_in_changes_between_members_as_percent_of_their_mean_size": 1.4}}}, {"quantity": "the formation energy of charge +2, in eV, with atoms exchanged with their elements and the Fermi level at the valence edge of Al₀.₂₅Ga₀.₇₅N", "methods_and_checks": ["Plane-wave PAW DFT, with waves that fade out about a cutoff of 510 eV and end at 561, the one k-point (¼, ¼, ¼) and 0.01 eV of Gaussian smearing. The meta-GGA r²SCAN and the screened hybrid HSE06 each relaxed all the atoms, at a fixed lattice. Each cell is a periodic stack of 200 to 350 atoms or so, and a charge's images are corrected for in a model of layered dielectrics. Each charge has the lowest form that a search found near that site with the charge kept at the defect. Where a level lies outside the stack's gap, one of its charges is only metastable, and may lie several eV over a form that gives its carrier to the bands. A layer's band edges are calculated apart, in the same functional on a k-mesh, and lined up by the potential at its inner atoms. They are the bulk material's, and lack a thin layer's confinement, though a monolayer's are those of the lone sheet. A crystal's have r²SCAN's shift from spin–orbit coupling, which nothing else has, and a glass's lie in the tails of its bands. Against 10 measured levels of dangling bonds at Si and SiC under SiO₂, HSE06 was 0.58 eV off on average (28% of the gap). That failed our check, as it did no better between like cases than predicting no change. On Si its +1/0 levels were on average 0.31 eV too low (28%), and its 0/−1 levels 0.13 eV too high (12%). On SiC those of a C adatom over a second-layer C, which may not be the measured centre, were 2.01 eV too high (62%). On the hollow site, which was tried afterwards, its +1/0 level was 0.43 eV too low (13%), and its 0/−1 level 0.92 eV too high (28%). Against 46 measured levels of main-group defects in bulk crystals, placed in the middle of such stacks' channels, HSE06 gave a value for 43, and was 0.13 eV off on average (7% of the gap). That missed our marks, but beat predicting no change between like cases. Against 24 measured levels of transition metals placed likewise, HSE06 was 0.18 eV off on average (13% of the gap). That passed our check. Against 9 measured levels in insulators, which are less surely assigned, HSE06 gave a value for 7, and was 0.54 eV off on average (8% of the insulator's calculated gap), mostly too low. That missed our marks, but beat predicting no change between like cases. Against 36 measured valence offsets at insulators, HSE06 was 0.73 eV off on average (36% of their size), mostly too low. That missed our marks, but beat predicting no change between like cases. HSE06's isotropic hyperfine couplings were a median of 22% from 9 measured ones. That missed our marks, but beat predicting no change between like cases."], "members": [{"member": "5.8 Å into the Al₀.₂₅Ga₀.₇₅N from interface 1, the metal face, (0001), of Al₀.₂₅Ga₀.₇₅N under SiO₂ (at Ga87, which was bonded to four N)", "note": "In HSE06's charge +4, +3 and +2 a neighbouring N has moved into the vacant site and left its own, which makes another defect. So a level between such a charge and another joins two different defects. In HSE06 these atoms have left their sites in the clean stack, by up to 2.7 Å: in charge +3, N73. The energies and levels of such a charge include that rearrangement. In charge +4 the atoms ended in different forms in HSE06 and r²SCAN, so part of their difference is one of structure. A cell of twice the area moves HSE06's energy of charge +4 by -0.20 eV and −3 by -0.16 eV, so the values aren't converged to better than that.", "HSE06": 6.22, "HISS": 6.16, "r²SCAN": 7.56}, {"member": "0.8 Å into the Al₀.₂₅Ga₀.₇₅N from interface 1, the metal face, (0001), of Al₀.₂₅Ga₀.₇₅N under SiO₂ (at Ga139, which was bonded to three N and one O)", "note": "In HSE06's charge +4 and +3 a neighbouring N has moved into the vacant site and left its own, which makes another defect. So a level between such a charge and another joins two different defects. In HSE06 these atoms have left their sites in the clean stack, by up to 3.2 Å: in charge +4, +3, +2 and +1, N134 and O261; in charge 0 and −1, O152, O247 and O261; in charge −2 and −3, Al144. The energies and levels of such a charge include that rearrangement. In HSE06's charge 0 and −1 the stack has rebonded well beyond the defect, and an atom over 5 Å away has moved by over 1 Å. Its energy and levels include that rearrangement. A cell of twice the area moves HSE06's energy of charge −3 by -1.89 eV, so the values aren't converged to better than that. In a cell of twice the area, charge −3 relaxed to other bonds, which is part of its change there. In HSE06's charge −1 the atoms that have moved or rebonded reach nearly or right across the cell, so that form may need its own periodic images. ", "HSE06": 2.41, "HISS": 1.79, "r²SCAN": 3.68}], "agreement": {"margin": 0.05, "all methods": {"on_each_member's_sign": {"agree": 2, "disagree": 0}, "on_each_pair's_order": {"agree": 1, "disagree": 0}}, "HISS against HSE06": {"on_each_member's_sign": {"agree": 2, "disagree": 0}, "on_each_pair's_order": {"agree": 1, "disagree": 0}, "mean_difference": -0.34, "mean_absolute_difference_as_percent_of_the_mean_size": 7.9, "mean_absolute_difference_in_changes_between_members_as_percent_of_their_mean_size": 14.7}, "r²SCAN against HSE06": {"on_each_member's_sign": {"agree": 2, "disagree": 0}, "on_each_pair's_order": {"agree": 1, "disagree": 0}, "mean_difference": 1.3, "mean_absolute_difference_as_percent_of_the_mean_size": 30.2, "mean_absolute_difference_in_changes_between_members_as_percent_of_their_mean_size": 1.8}}}, {"quantity": "the formation energy of charge +1, in eV, with atoms exchanged with their elements and the Fermi level at the valence edge of Al₀.₂₅Ga₀.₇₅N", "methods_and_checks": ["Plane-wave PAW DFT, with waves that fade out about a cutoff of 510 eV and end at 561, the one k-point (¼, ¼, ¼) and 0.01 eV of Gaussian smearing. The meta-GGA r²SCAN and the screened hybrid HSE06 each relaxed all the atoms, at a fixed lattice. Each cell is a periodic stack of 200 to 350 atoms or so, and a charge's images are corrected for in a model of layered dielectrics. Each charge has the lowest form that a search found near that site with the charge kept at the defect. Where a level lies outside the stack's gap, one of its charges is only metastable, and may lie several eV over a form that gives its carrier to the bands. A layer's band edges are calculated apart, in the same functional on a k-mesh, and lined up by the potential at its inner atoms. They are the bulk material's, and lack a thin layer's confinement, though a monolayer's are those of the lone sheet. A crystal's have r²SCAN's shift from spin–orbit coupling, which nothing else has, and a glass's lie in the tails of its bands. Against 10 measured levels of dangling bonds at Si and SiC under SiO₂, HSE06 was 0.58 eV off on average (28% of the gap). That failed our check, as it did no better between like cases than predicting no change. On Si its +1/0 levels were on average 0.31 eV too low (28%), and its 0/−1 levels 0.13 eV too high (12%). On SiC those of a C adatom over a second-layer C, which may not be the measured centre, were 2.01 eV too high (62%). On the hollow site, which was tried afterwards, its +1/0 level was 0.43 eV too low (13%), and its 0/−1 level 0.92 eV too high (28%). Against 46 measured levels of main-group defects in bulk crystals, placed in the middle of such stacks' channels, HSE06 gave a value for 43, and was 0.13 eV off on average (7% of the gap). That missed our marks, but beat predicting no change between like cases. Against 24 measured levels of transition metals placed likewise, HSE06 was 0.18 eV off on average (13% of the gap). That passed our check. Against 9 measured levels in insulators, which are less surely assigned, HSE06 gave a value for 7, and was 0.54 eV off on average (8% of the insulator's calculated gap), mostly too low. That missed our marks, but beat predicting no change between like cases. Against 36 measured valence offsets at insulators, HSE06 was 0.73 eV off on average (36% of their size), mostly too low. That missed our marks, but beat predicting no change between like cases. HSE06's isotropic hyperfine couplings were a median of 22% from 9 measured ones. That missed our marks, but beat predicting no change between like cases."], "members": [{"member": "5.8 Å into the Al₀.₂₅Ga₀.₇₅N from interface 1, the metal face, (0001), of Al₀.₂₅Ga₀.₇₅N under SiO₂ (at Ga87, which was bonded to four N)", "note": "In HSE06's charge +4, +3 and +2 a neighbouring N has moved into the vacant site and left its own, which makes another defect. So a level between such a charge and another joins two different defects. In HSE06 these atoms have left their sites in the clean stack, by up to 2.7 Å: in charge +3, N73. The energies and levels of such a charge include that rearrangement. In charge +4 the atoms ended in different forms in HSE06 and r²SCAN, so part of their difference is one of structure. A cell of twice the area moves HSE06's energy of charge +4 by -0.20 eV and −3 by -0.16 eV, so the values aren't converged to better than that.", "HSE06": 6.92, "HISS": 6.51, "r²SCAN": 7.18}, {"member": "3.2 Å into the Al₀.₂₅Ga₀.₇₅N from interface 1, the metal face, (0001), of Al₀.₂₅Ga₀.₇₅N under SiO₂ (at Ga118, which was bonded to four N)", "HSE06": 6.78, "HISS": 6.33, "r²SCAN": 7.07}, {"member": "0.8 Å into the Al₀.₂₅Ga₀.₇₅N from interface 1, the metal face, (0001), of Al₀.₂₅Ga₀.₇₅N under SiO₂ (at Ga139, which was bonded to three N and one O)", "note": "In HSE06's charge +4 and +3 a neighbouring N has moved into the vacant site and left its own, which makes another defect. So a level between such a charge and another joins two different defects. In HSE06 these atoms have left their sites in the clean stack, by up to 3.2 Å: in charge +4, +3, +2 and +1, N134 and O261; in charge 0 and −1, O152, O247 and O261; in charge −2 and −3, Al144. The energies and levels of such a charge include that rearrangement. In HSE06's charge 0 and −1 the stack has rebonded well beyond the defect, and an atom over 5 Å away has moved by over 1 Å. Its energy and levels include that rearrangement. A cell of twice the area moves HSE06's energy of charge −3 by -1.89 eV, so the values aren't converged to better than that. In a cell of twice the area, charge −3 relaxed to other bonds, which is part of its change there. In HSE06's charge −1 the atoms that have moved or rebonded reach nearly or right across the cell, so that form may need its own periodic images. ", "HSE06": 4.24, "HISS": 3.97, "r²SCAN": 4.91}], "agreement": {"margin": 0.05, "all methods": {"on_each_member's_sign": {"agree": 3, "disagree": 0}, "on_each_pair's_order": {"agree": 3, "disagree": 0}}, "HISS against HSE06": {"on_each_member's_sign": {"agree": 3, "disagree": 0}, "on_each_pair's_order": {"agree": 3, "disagree": 0}, "mean_difference": -0.377, "mean_absolute_difference_as_percent_of_the_mean_size": 6.3, "mean_absolute_difference_in_changes_between_members_as_percent_of_their_mean_size": 6.7}, "r²SCAN against HSE06": {"on_each_member's_sign": {"agree": 3, "disagree": 0}, "on_each_pair's_order": {"agree": 3, "disagree": 0}, "mean_difference": 0.407, "mean_absolute_difference_as_percent_of_the_mean_size": 6.8, "mean_absolute_difference_in_changes_between_members_as_percent_of_their_mean_size": 15.3}}}, {"quantity": "the formation energy of charge 0, in eV, with atoms exchanged with their elements", "methods_and_checks": ["Plane-wave PAW DFT, with waves that fade out about a cutoff of 510 eV and end at 561, the one k-point (¼, ¼, ¼) and 0.01 eV of Gaussian smearing. The meta-GGA r²SCAN and the screened hybrid HSE06 each relaxed all the atoms, at a fixed lattice. Each cell is a periodic stack of 200 to 350 atoms or so, and a charge's images are corrected for in a model of layered dielectrics. Each charge has the lowest form that a search found near that site with the charge kept at the defect. Where a level lies outside the stack's gap, one of its charges is only metastable, and may lie several eV over a form that gives its carrier to the bands. A layer's band edges are calculated apart, in the same functional on a k-mesh, and lined up by the potential at its inner atoms. They are the bulk material's, and lack a thin layer's confinement, though a monolayer's are those of the lone sheet. A crystal's have r²SCAN's shift from spin–orbit coupling, which nothing else has, and a glass's lie in the tails of its bands. Against 10 measured levels of dangling bonds at Si and SiC under SiO₂, HSE06 was 0.58 eV off on average (28% of the gap). That failed our check, as it did no better between like cases than predicting no change. On Si its +1/0 levels were on average 0.31 eV too low (28%), and its 0/−1 levels 0.13 eV too high (12%). On SiC those of a C adatom over a second-layer C, which may not be the measured centre, were 2.01 eV too high (62%). On the hollow site, which was tried afterwards, its +1/0 level was 0.43 eV too low (13%), and its 0/−1 level 0.92 eV too high (28%). Against 46 measured levels of main-group defects in bulk crystals, placed in the middle of such stacks' channels, HSE06 gave a value for 43, and was 0.13 eV off on average (7% of the gap). That missed our marks, but beat predicting no change between like cases. Against 24 measured levels of transition metals placed likewise, HSE06 was 0.18 eV off on average (13% of the gap). That passed our check. Against 9 measured levels in insulators, which are less surely assigned, HSE06 gave a value for 7, and was 0.54 eV off on average (8% of the insulator's calculated gap), mostly too low. That missed our marks, but beat predicting no change between like cases. Against 36 measured valence offsets at insulators, HSE06 was 0.73 eV off on average (36% of their size), mostly too low. That missed our marks, but beat predicting no change between like cases. HSE06's isotropic hyperfine couplings were a median of 22% from 9 measured ones. That missed our marks, but beat predicting no change between like cases."], "members": [{"member": "5.8 Å into the Al₀.₂₅Ga₀.₇₅N from interface 1, the metal face, (0001), of Al₀.₂₅Ga₀.₇₅N under SiO₂ (at Ga87, which was bonded to four N)", "note": "In HSE06's charge +4, +3 and +2 a neighbouring N has moved into the vacant site and left its own, which makes another defect. So a level between such a charge and another joins two different defects. In HSE06 these atoms have left their sites in the clean stack, by up to 2.7 Å: in charge +3, N73. The energies and levels of such a charge include that rearrangement. In charge +4 the atoms ended in different forms in HSE06 and r²SCAN, so part of their difference is one of structure. A cell of twice the area moves HSE06's energy of charge +4 by -0.20 eV and −3 by -0.16 eV, so the values aren't converged to better than that.", "HSE06": 7.77, "HISS": 7.89, "r²SCAN": 7.38}, {"member": "3.2 Å into the Al₀.₂₅Ga₀.₇₅N from interface 1, the metal face, (0001), of Al₀.₂₅Ga₀.₇₅N under SiO₂ (at Ga118, which was bonded to four N)", "HSE06": 7.68, "HISS": 7.74, "r²SCAN": 7.34}, {"member": "0.8 Å into the Al₀.₂₅Ga₀.₇₅N from interface 1, the metal face, (0001), of Al₀.₂₅Ga₀.₇₅N under SiO₂ (at Ga139, which was bonded to three N and one O)", "note": "In HSE06's charge +4 and +3 a neighbouring N has moved into the vacant site and left its own, which makes another defect. So a level between such a charge and another joins two different defects. In HSE06 these atoms have left their sites in the clean stack, by up to 3.2 Å: in charge +4, +3, +2 and +1, N134 and O261; in charge 0 and −1, O152, O247 and O261; in charge −2 and −3, Al144. The energies and levels of such a charge include that rearrangement. In HSE06's charge 0 and −1 the stack has rebonded well beyond the defect, and an atom over 5 Å away has moved by over 1 Å. Its energy and levels include that rearrangement. A cell of twice the area moves HSE06's energy of charge −3 by -1.89 eV, so the values aren't converged to better than that. In a cell of twice the area, charge −3 relaxed to other bonds, which is part of its change there. In HSE06's charge −1 the atoms that have moved or rebonded reach nearly or right across the cell, so that form may need its own periodic images. ", "HSE06": 6.37, "HISS": 6.67, "r²SCAN": 6.43}], "agreement": {"margin": 0.05, "all methods": {"on_each_member's_sign": {"agree": 3, "disagree": 0}, "on_each_pair's_order": {"agree": 2, "disagree": 0, "too_close_to_tell": 1}}, "HISS against HSE06": {"on_each_member's_sign": {"agree": 3, "disagree": 0}, "on_each_pair's_order": {"agree": 3, "disagree": 0}, "mean_difference": 0.16, "mean_absolute_difference_as_percent_of_the_mean_size": 2.2, "mean_absolute_difference_in_changes_between_members_as_percent_of_their_mean_size": 17.1}, "r²SCAN against HSE06": {"on_each_member's_sign": {"agree": 3, "disagree": 0}, "on_each_pair's_order": {"agree": 2, "disagree": 0, "too_close_to_tell": 1}, "mean_difference": -0.223, "mean_absolute_difference_as_percent_of_the_mean_size": 3.6, "mean_absolute_difference_in_changes_between_members_as_percent_of_their_mean_size": 32.1}}}, {"quantity": "the formation energy of charge −1, in eV, with atoms exchanged with their elements and the Fermi level at the valence edge of Al₀.₂₅Ga₀.₇₅N", "methods_and_checks": ["Plane-wave PAW DFT, with waves that fade out about a cutoff of 510 eV and end at 561, the one k-point (¼, ¼, ¼) and 0.01 eV of Gaussian smearing. The meta-GGA r²SCAN and the screened hybrid HSE06 each relaxed all the atoms, at a fixed lattice. Each cell is a periodic stack of 200 to 350 atoms or so, and a charge's images are corrected for in a model of layered dielectrics. Each charge has the lowest form that a search found near that site with the charge kept at the defect. Where a level lies outside the stack's gap, one of its charges is only metastable, and may lie several eV over a form that gives its carrier to the bands. A layer's band edges are calculated apart, in the same functional on a k-mesh, and lined up by the potential at its inner atoms. They are the bulk material's, and lack a thin layer's confinement, though a monolayer's are those of the lone sheet. A crystal's have r²SCAN's shift from spin–orbit coupling, which nothing else has, and a glass's lie in the tails of its bands. Against 10 measured levels of dangling bonds at Si and SiC under SiO₂, HSE06 was 0.58 eV off on average (28% of the gap). That failed our check, as it did no better between like cases than predicting no change. On Si its +1/0 levels were on average 0.31 eV too low (28%), and its 0/−1 levels 0.13 eV too high (12%). On SiC those of a C adatom over a second-layer C, which may not be the measured centre, were 2.01 eV too high (62%). On the hollow site, which was tried afterwards, its +1/0 level was 0.43 eV too low (13%), and its 0/−1 level 0.92 eV too high (28%). Against 46 measured levels of main-group defects in bulk crystals, placed in the middle of such stacks' channels, HSE06 gave a value for 43, and was 0.13 eV off on average (7% of the gap). That missed our marks, but beat predicting no change between like cases. Against 24 measured levels of transition metals placed likewise, HSE06 was 0.18 eV off on average (13% of the gap). That passed our check. Against 9 measured levels in insulators, which are less surely assigned, HSE06 gave a value for 7, and was 0.54 eV off on average (8% of the insulator's calculated gap), mostly too low. That missed our marks, but beat predicting no change between like cases. Against 36 measured valence offsets at insulators, HSE06 was 0.73 eV off on average (36% of their size), mostly too low. That missed our marks, but beat predicting no change between like cases. HSE06's isotropic hyperfine couplings were a median of 22% from 9 measured ones. That missed our marks, but beat predicting no change between like cases."], "members": [{"member": "5.8 Å into the Al₀.₂₅Ga₀.₇₅N from interface 1, the metal face, (0001), of Al₀.₂₅Ga₀.₇₅N under SiO₂ (at Ga87, which was bonded to four N)", "note": "In HSE06's charge +4, +3 and +2 a neighbouring N has moved into the vacant site and left its own, which makes another defect. So a level between such a charge and another joins two different defects. In HSE06 these atoms have left their sites in the clean stack, by up to 2.7 Å: in charge +3, N73. The energies and levels of such a charge include that rearrangement. In charge +4 the atoms ended in different forms in HSE06 and r²SCAN, so part of their difference is one of structure. A cell of twice the area moves HSE06's energy of charge +4 by -0.20 eV and −3 by -0.16 eV, so the values aren't converged to better than that.", "HSE06": 9.31, "HISS": 9.84, "r²SCAN": 8.47}, {"member": "3.2 Å into the Al₀.₂₅Ga₀.₇₅N from interface 1, the metal face, (0001), of Al₀.₂₅Ga₀.₇₅N under SiO₂ (at Ga118, which was bonded to four N)", "HSE06": 9.26, "HISS": 9.78, "r²SCAN": 8.46}, {"member": "0.8 Å into the Al₀.₂₅Ga₀.₇₅N from interface 1, the metal face, (0001), of Al₀.₂₅Ga₀.₇₅N under SiO₂ (at Ga139, which was bonded to three N and one O)", "note": "In HSE06's charge +4 and +3 a neighbouring N has moved into the vacant site and left its own, which makes another defect. So a level between such a charge and another joins two different defects. In HSE06 these atoms have left their sites in the clean stack, by up to 3.2 Å: in charge +4, +3, +2 and +1, N134 and O261; in charge 0 and −1, O152, O247 and O261; in charge −2 and −3, Al144. The energies and levels of such a charge include that rearrangement. In HSE06's charge 0 and −1 the stack has rebonded well beyond the defect, and an atom over 5 Å away has moved by over 1 Å. Its energy and levels include that rearrangement. A cell of twice the area moves HSE06's energy of charge −3 by -1.89 eV, so the values aren't converged to better than that. In a cell of twice the area, charge −3 relaxed to other bonds, which is part of its change there. In HSE06's charge −1 the atoms that have moved or rebonded reach nearly or right across the cell, so that form may need its own periodic images. ", "HSE06": 8.51, "HISS": 9.33, "r²SCAN": 8.05}], "agreement": {"margin": 0.05, "all methods": {"on_each_member's_sign": {"agree": 3, "disagree": 0}, "on_each_pair's_order": {"agree": 2, "disagree": 0, "too_close_to_tell": 1}}, "HISS against HSE06": {"on_each_member's_sign": {"agree": 3, "disagree": 0}, "on_each_pair's_order": {"agree": 2, "disagree": 0, "too_close_to_tell": 1}, "mean_difference": 0.623, "mean_absolute_difference_as_percent_of_the_mean_size": 6.9, "mean_absolute_difference_in_changes_between_members_as_percent_of_their_mean_size": 37.5}, "r²SCAN against HSE06": {"on_each_member's_sign": {"agree": 3, "disagree": 0}, "on_each_pair's_order": {"agree": 2, "disagree": 0, "too_close_to_tell": 1}, "mean_difference": -0.7, "mean_absolute_difference_as_percent_of_the_mean_size": 7.8, "mean_absolute_difference_in_changes_between_members_as_percent_of_their_mean_size": 47.5}}}, {"quantity": "the formation energy of charge −2, in eV, with atoms exchanged with their elements and the Fermi level at the valence edge of Al₀.₂₅Ga₀.₇₅N", "methods_and_checks": ["Plane-wave PAW DFT, with waves that fade out about a cutoff of 510 eV and end at 561, the one k-point (¼, ¼, ¼) and 0.01 eV of Gaussian smearing. The meta-GGA r²SCAN and the screened hybrid HSE06 each relaxed all the atoms, at a fixed lattice. Each cell is a periodic stack of 200 to 350 atoms or so, and a charge's images are corrected for in a model of layered dielectrics. Each charge has the lowest form that a search found near that site with the charge kept at the defect. Where a level lies outside the stack's gap, one of its charges is only metastable, and may lie several eV over a form that gives its carrier to the bands. A layer's band edges are calculated apart, in the same functional on a k-mesh, and lined up by the potential at its inner atoms. They are the bulk material's, and lack a thin layer's confinement, though a monolayer's are those of the lone sheet. A crystal's have r²SCAN's shift from spin–orbit coupling, which nothing else has, and a glass's lie in the tails of its bands. Against 10 measured levels of dangling bonds at Si and SiC under SiO₂, HSE06 was 0.58 eV off on average (28% of the gap). That failed our check, as it did no better between like cases than predicting no change. On Si its +1/0 levels were on average 0.31 eV too low (28%), and its 0/−1 levels 0.13 eV too high (12%). On SiC those of a C adatom over a second-layer C, which may not be the measured centre, were 2.01 eV too high (62%). On the hollow site, which was tried afterwards, its +1/0 level was 0.43 eV too low (13%), and its 0/−1 level 0.92 eV too high (28%). Against 46 measured levels of main-group defects in bulk crystals, placed in the middle of such stacks' channels, HSE06 gave a value for 43, and was 0.13 eV off on average (7% of the gap). That missed our marks, but beat predicting no change between like cases. Against 24 measured levels of transition metals placed likewise, HSE06 was 0.18 eV off on average (13% of the gap). That passed our check. Against 9 measured levels in insulators, which are less surely assigned, HSE06 gave a value for 7, and was 0.54 eV off on average (8% of the insulator's calculated gap), mostly too low. That missed our marks, but beat predicting no change between like cases. Against 36 measured valence offsets at insulators, HSE06 was 0.73 eV off on average (36% of their size), mostly too low. That missed our marks, but beat predicting no change between like cases. HSE06's isotropic hyperfine couplings were a median of 22% from 9 measured ones. That missed our marks, but beat predicting no change between like cases."], "members": [{"member": "5.8 Å into the Al₀.₂₅Ga₀.₇₅N from interface 1, the metal face, (0001), of Al₀.₂₅Ga₀.₇₅N under SiO₂ (at Ga87, which was bonded to four N)", "note": "In HSE06's charge +4, +3 and +2 a neighbouring N has moved into the vacant site and left its own, which makes another defect. So a level between such a charge and another joins two different defects. In HSE06 these atoms have left their sites in the clean stack, by up to 2.7 Å: in charge +3, N73. The energies and levels of such a charge include that rearrangement. In charge +4 the atoms ended in different forms in HSE06 and r²SCAN, so part of their difference is one of structure. A cell of twice the area moves HSE06's energy of charge +4 by -0.20 eV and −3 by -0.16 eV, so the values aren't converged to better than that.", "HSE06": 11.45, "HISS": 12.42, "r²SCAN": 10.11}, {"member": "3.2 Å into the Al₀.₂₅Ga₀.₇₅N from interface 1, the metal face, (0001), of Al₀.₂₅Ga₀.₇₅N under SiO₂ (at Ga118, which was bonded to four N)", "HSE06": 11.43, "HISS": 12.34, "r²SCAN": 10.13}, {"member": "0.8 Å into the Al₀.₂₅Ga₀.₇₅N from interface 1, the metal face, (0001), of Al₀.₂₅Ga₀.₇₅N under SiO₂ (at Ga139, which was bonded to three N and one O)", "note": "In HSE06's charge +4 and +3 a neighbouring N has moved into the vacant site and left its own, which makes another defect. So a level between such a charge and another joins two different defects. In HSE06 these atoms have left their sites in the clean stack, by up to 3.2 Å: in charge +4, +3, +2 and +1, N134 and O261; in charge 0 and −1, O152, O247 and O261; in charge −2 and −3, Al144. The energies and levels of such a charge include that rearrangement. In HSE06's charge 0 and −1 the stack has rebonded well beyond the defect, and an atom over 5 Å away has moved by over 1 Å. Its energy and levels include that rearrangement. A cell of twice the area moves HSE06's energy of charge −3 by -1.89 eV, so the values aren't converged to better than that. In a cell of twice the area, charge −3 relaxed to other bonds, which is part of its change there. In HSE06's charge −1 the atoms that have moved or rebonded reach nearly or right across the cell, so that form may need its own periodic images. ", "HSE06": 10.69, "HISS": 11.77, "r²SCAN": 9.41}], "agreement": {"margin": 0.05, "all methods": {"on_each_member's_sign": {"agree": 3, "disagree": 0}, "on_each_pair's_order": {"agree": 2, "disagree": 0, "too_close_to_tell": 1}}, "HISS against HSE06": {"on_each_member's_sign": {"agree": 3, "disagree": 0}, "on_each_pair's_order": {"agree": 2, "disagree": 0, "too_close_to_tell": 1}, "mean_difference": 0.987, "mean_absolute_difference_as_percent_of_the_mean_size": 8.8, "mean_absolute_difference_in_changes_between_members_as_percent_of_their_mean_size": 22.4}, "r²SCAN against HSE06": {"on_each_member's_sign": {"agree": 3, "disagree": 0}, "on_each_pair's_order": {"agree": 2, "disagree": 0, "too_close_to_tell": 1}, "mean_difference": -1.31, "mean_absolute_difference_as_percent_of_the_mean_size": 11.7, "mean_absolute_difference_in_changes_between_members_as_percent_of_their_mean_size": 7.9}}}, {"quantity": "the formation energy of charge −3, in eV, with atoms exchanged with their elements and the Fermi level at the valence edge of Al₀.₂₅Ga₀.₇₅N", "methods_and_checks": ["Plane-wave PAW DFT, with waves that fade out about a cutoff of 510 eV and end at 561, the one k-point (¼, ¼, ¼) and 0.01 eV of Gaussian smearing. The meta-GGA r²SCAN and the screened hybrid HSE06 each relaxed all the atoms, at a fixed lattice. Each cell is a periodic stack of 200 to 350 atoms or so, and a charge's images are corrected for in a model of layered dielectrics. Each charge has the lowest form that a search found near that site with the charge kept at the defect. Where a level lies outside the stack's gap, one of its charges is only metastable, and may lie several eV over a form that gives its carrier to the bands. A layer's band edges are calculated apart, in the same functional on a k-mesh, and lined up by the potential at its inner atoms. They are the bulk material's, and lack a thin layer's confinement, though a monolayer's are those of the lone sheet. A crystal's have r²SCAN's shift from spin–orbit coupling, which nothing else has, and a glass's lie in the tails of its bands. Against 10 measured levels of dangling bonds at Si and SiC under SiO₂, HSE06 was 0.58 eV off on average (28% of the gap). That failed our check, as it did no better between like cases than predicting no change. On Si its +1/0 levels were on average 0.31 eV too low (28%), and its 0/−1 levels 0.13 eV too high (12%). On SiC those of a C adatom over a second-layer C, which may not be the measured centre, were 2.01 eV too high (62%). On the hollow site, which was tried afterwards, its +1/0 level was 0.43 eV too low (13%), and its 0/−1 level 0.92 eV too high (28%). Against 46 measured levels of main-group defects in bulk crystals, placed in the middle of such stacks' channels, HSE06 gave a value for 43, and was 0.13 eV off on average (7% of the gap). That missed our marks, but beat predicting no change between like cases. Against 24 measured levels of transition metals placed likewise, HSE06 was 0.18 eV off on average (13% of the gap). That passed our check. Against 9 measured levels in insulators, which are less surely assigned, HSE06 gave a value for 7, and was 0.54 eV off on average (8% of the insulator's calculated gap), mostly too low. That missed our marks, but beat predicting no change between like cases. Against 36 measured valence offsets at insulators, HSE06 was 0.73 eV off on average (36% of their size), mostly too low. That missed our marks, but beat predicting no change between like cases. HSE06's isotropic hyperfine couplings were a median of 22% from 9 measured ones. That missed our marks, but beat predicting no change between like cases."], "members": [{"member": "5.8 Å into the Al₀.₂₅Ga₀.₇₅N from interface 1, the metal face, (0001), of Al₀.₂₅Ga₀.₇₅N under SiO₂ (at Ga87, which was bonded to four N)", "note": "In HSE06's charge +4, +3 and +2 a neighbouring N has moved into the vacant site and left its own, which makes another defect. So a level between such a charge and another joins two different defects. In HSE06 these atoms have left their sites in the clean stack, by up to 2.7 Å: in charge +3, N73. The energies and levels of such a charge include that rearrangement. In charge +4 the atoms ended in different forms in HSE06 and r²SCAN, so part of their difference is one of structure. A cell of twice the area moves HSE06's energy of charge +4 by -0.20 eV and −3 by -0.16 eV, so the values aren't converged to better than that.", "HSE06": 13.98, "HISS": 15.41, "r²SCAN": 12.18}, {"member": "3.2 Å into the Al₀.₂₅Ga₀.₇₅N from interface 1, the metal face, (0001), of Al₀.₂₅Ga₀.₇₅N under SiO₂ (at Ga118, which was bonded to four N)", "HSE06": 14.52, "HISS": 15.99, "r²SCAN": 12.64}, {"member": "0.8 Å into the Al₀.₂₅Ga₀.₇₅N from interface 1, the metal face, (0001), of Al₀.₂₅Ga₀.₇₅N under SiO₂ (at Ga139, which was bonded to three N and one O)", "note": "In HSE06's charge +4 and +3 a neighbouring N has moved into the vacant site and left its own, which makes another defect. So a level between such a charge and another joins two different defects. In HSE06 these atoms have left their sites in the clean stack, by up to 3.2 Å: in charge +4, +3, +2 and +1, N134 and O261; in charge 0 and −1, O152, O247 and O261; in charge −2 and −3, Al144. The energies and levels of such a charge include that rearrangement. In HSE06's charge 0 and −1 the stack has rebonded well beyond the defect, and an atom over 5 Å away has moved by over 1 Å. Its energy and levels include that rearrangement. A cell of twice the area moves HSE06's energy of charge −3 by -1.89 eV, so the values aren't converged to better than that. In a cell of twice the area, charge −3 relaxed to other bonds, which is part of its change there. In HSE06's charge −1 the atoms that have moved or rebonded reach nearly or right across the cell, so that form may need its own periodic images. ", "HSE06": 13.42, "HISS": 15.07, "r²SCAN": 11.63}], "agreement": {"margin": 0.05, "all methods": {"on_each_member's_sign": {"agree": 3, "disagree": 0}, "on_each_pair's_order": {"agree": 3, "disagree": 0}}, "HISS against HSE06": {"on_each_member's_sign": {"agree": 3, "disagree": 0}, "on_each_pair's_order": {"agree": 3, "disagree": 0}, "mean_difference": 1.52, "mean_absolute_difference_as_percent_of_the_mean_size": 10.9, "mean_absolute_difference_in_changes_between_members_as_percent_of_their_mean_size": 20.0}, "r²SCAN against HSE06": {"on_each_member's_sign": {"agree": 3, "disagree": 0}, "on_each_pair's_order": {"agree": 3, "disagree": 0}, "mean_difference": -1.82, "mean_absolute_difference_as_percent_of_the_mean_size": 13.0, "mean_absolute_difference_in_changes_between_members_as_percent_of_their_mean_size": 8.2}}}]}